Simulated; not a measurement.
{"formula": "Cs4Br3Cl", "space_group": "Cmmm", "property": "effective masses", "method": {"name": "r²SCAN+rVV10 without spin–orbit coupling or phonons, as the bare bands' conductivity masses, averaged over each edge's carriers at 300 K", "program": "The DFT code and BoltzTraP2 26.3.1", "known_error": "We have no test on bands as narrow as its holes', whose masses depend strongly on the functional, and whose real carriers often hop as small polarons, while in our tests the electrons' masses of 12 semiconductors were 8% off HSE06's."}, "notes": ["A carrier's mass is the harmonic mean over directions.", "The distance to the next band is the least at one k-point, among the states within 0.1 eV of the edge.", "The remaining notes are on the crystal's structure and ground state.", "The gap of a halide in r²SCAN+rVV10 is typically 25 to 35% too narrow, by our tests."], "structure": {"cell": {"a": 10.111, "b": 14.298, "c": 5.055}, "sites": [["Cs", "4g", 0.2417, 0, 0], ["Cs", "4j", 0, 0.2457, 0.5], ["Br", "2c", 0.5, 0, 0.5], ["Br", "4e", 0.25, 0.25, 0], ["Cl", "2d", 0, 0, 0.5]], "relaxed_in": "r²SCAN+rVV10", "starting_structure": "a calculated one from the Alexandria database"}, "values": {"electron_mass_mₑ": 0.39, "electron_density_of_states_mass_mₑ": 0.39, "effective_density_of_conduction_states_at_300_K_per_cm3": 6.1e+18, "conduction_bottom_at": "Γ", "distance_to_the_next_conduction_band_eV": 0.38, "hole_mass_mₑ": 5.7, "hole_masses_by_direction_mₑ": {"along c": 5.0, "along b": 6.0, "along a": 6.3}, "hole_density_of_states_mass_mₑ": 14, "effective_density_of_valence_states_at_300_K_per_cm3": 1.4e+21, "valence_top_at": "Γ", "distance_to_the_next_valence_band_eV": 0.0}, "ground_state": {"method": "r²SCAN+rVV10", "program": "dft", "energy_above_hull_meV_per_atom": 44, "magnetic_order": "none"}, "notes_on_the_results": {"notes": ["The interpolation failed our checks on a uniform k-mesh of 128 points, so these masses are from one of 384, with any finer points near the band edges."]}, "run_times": {"this_property": ["r²SCAN+rVV10 single point with band energies, 3 runs (8 atoms, 32 k-points): from 10 s (bands at 1 k-point) to 25 s (bands at 33 k-points) on 4 vCPUs (Intel Xeon), summing to 48 s.", "r²SCAN+rVV10 single point with band energies, 11 runs (8 atoms, 32 k-points): from 5 s (bands at 49 k-points) to 25 s (bands at 320 k-points) on 16 vCPUs, summing to 2.9 min.", "BoltzTraP2, band interpolation and Boltzmann transport (8 atoms, 12 bands, 497 irreducible k-points): 11 s on 4 vCPUs (AMD EPYC).", "BoltzTraP2, band interpolation and Boltzmann transport (8 atoms, 12 bands, 2,001 irreducible k-points): 70 s on 32 vCPUs (AMD EPYC).", "Together these used 87 vCPU-minutes."]}}